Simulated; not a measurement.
{"formula": "GaPOS3", "space_group": "P1", "property": "spin–orbit splittings at the band edges", "method": {"name": "r²SCAN with spin–orbit coupling", "program": "dft", "known_error": "In our tests on 11 semiconductors with no atom heavier than tellurium, r²SCAN's split-off energies were typically 5% under the measured ones (in Carrier and Wei, arXiv:cond-mat/0403409), while its gaps are usually too narrow, and its spin splittings have had only one test against measurement (Sakano et al., arXiv:1205.3005)."}, "notes": ["The bands, and so the gap, were made self-consistent with spin–orbit coupling, with no atom moved.", "Coordinates of k are in the reciprocal axes of the conventional cell.", "The remaining notes are on the crystal's structure and ground state.", "The gap in r²SCAN is typically 20 to 30% too narrow, by our tests."], "values": {"r²SCAN_gap_without_the_coupling_eV": 3.37, "r²SCAN_gap_with_the_coupling_eV": 3.35, "valence_top_at": "near k = (0.1, 0.65, −0.35)", "conduction_bottom_at": "near k = (0.09, −0.19, 0.53)", "valence_spin_splitting_meV": 14, "conduction_spin_splitting_meV": 10}, "structure": {"cell": {"a": 5.267, "b": 5.681, "c": 5.624, "alpha": 119.63, "beta": 115.01, "gamma": 91.4}, "sites": [["Ga", "1a", 0, 0, 0], ["P", "1a", 0.7671, 0.2409, 0.4839], ["O", "1a", 0.8597, 0.0136, 0.2656], ["S", "1a", 0.1234, 0.5986, 0.7836], ["S", "1a", 0.4222, 0.3528, 0.2632], ["S", "1a", 0.6344, 0.1056, 0.7001]], "relaxed_in": "r²SCAN", "starting_structure": "a calculated one from the Open Quantum Materials Database"}, "ground_state": {"method": "r²SCAN", "program": "dft", "energy_above_hull_meV_per_atom": 61, "magnetic_order": "none"}, "notes_on_the_results": {"notes": ["Without the coupling, neither edge is a threefold level that lies clear of the other bands, so no split-off energy is given.", "Spins at the valence edge: the band's two branches lie 14 meV apart, with their spins roughly along [1 3 0]. The edge is a valley away from the k-points at which time reversal makes them meet, so it has no linear coefficient.", "Spins at the conduction edge: the band's two branches lie 9.6 meV apart. The edge is a valley away from the k-points at which time reversal makes them meet, so it has no linear coefficient."]}, "run_times": {"this_property": ["r²SCAN+SOC single point with band energies (6 atoms, 80 k-points, with a search for the band edges over many further k-points): 16 s on 16 vCPUs (AMD EPYC)."]}}